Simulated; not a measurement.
{"formula": "KRu(PO4)2", "space_group": "P-1", "property": "magnetic ground state among collinear orders", "method": {"name": "r²SCAN", "program": "dft", "known_error": "On insulators without a U in our tests, it told rightly whether a magnet has a net moment or is an antiferromagnet in 124 of 135, missed measured ordered moments by 0.4 μB on average, and gave an order to 9 of 22 that really have none. Its competing phases and elements may have used any of our builds. Put on one zero, their energies agreed within 0.13 meV per atom in nine of ten, but about one magnetic run in fifty ended in another state."}, "notes": ["The moments are spins alone, and a site's is that within a sphere whose radius is about 0.4 of its atom's shortest bond. That holds only a third to three quarters of a 4d or 5d ion's spin.", "A label such as O1 counts that element's sites, in the structure's order."], "caution": "Some of these results are doubtful; see the notes after them.", "values": {"magnetic_order": "antiferromagnetic", "kind_of_order_is_decided_in_this_method": true, "net_moment_μB_per_formula_unit": 0.0, "site_moments_μB": {"Ru": [1.46, -1.46], "O1": [0.12, -0.12], "O3": [0.06, -0.06], "O2": [0.08, -0.08]}, "list_of_orders": [{"order": "the ground state's order (spins opposed in half of the Ru–Ru pairs at 4.79 Å and all at 7.99 Å)", "energy_meV_per_magnetic_atom": -63}, {"order": "spins opposed in half of the Ru–Ru pairs at 4.79 Å and none at 7.99 Å", "energy_meV_per_magnetic_atom": -63}, {"order": "spins opposed in all of the Ru–Ru pairs at 4.79 Å and all at 7.99 Å", "energy_meV_per_magnetic_atom": -22}, {"order": "spins opposed in all of the Ru–Ru pairs at 4.79 Å and none at 7.99 Å", "energy_meV_per_magnetic_atom": -22}, {"order": "parallel spins", "energy_meV_per_magnetic_atom": 0}]}, "structure": {"cell": {"a": 4.786, "b": 4.819, "c": 8.008, "alpha": 86.27, "beta": 86.13, "gamma": 65.24}, "sites": [["K", "1a", 0, 0, 0], ["Ru", "1b", 0, 0, 0.5], ["P", "2i", 0.37, 0.3687, 0.3013], ["O", "2i", 0.2317, 0.2383, 0.4517], ["O", "2i", 0.2603, 0.716, 0.3347], ["O", "2i", 0.2736, 0.7791, 0.6787], ["O", "2i", 0.2961, 0.3247, 0.1315]], "relaxed_in": "r²SCAN", "starting_structure": "a calculated one, made by putting other elements into a structure from the Materials Project or the Crystallography Open Database and relaxing it with the learned potential PET-OMat"}, "ground_state": {"method": "r²SCAN", "program": "dft", "energy_above_hull_meV_per_atom": 0}, "notes_on_the_results": {"notes": ["By their coarse meshes of k-points, the list's energies can be several meV off.", "The crystal's relaxation began in space group C2/m with 12 atoms in the primitive cell, and didn't keep that symmetry.", "Spins are opposed in all of the Ru–Ru pairs at 4.79 Å and in none at 4.82 Å. The spins form alternating (101) layers, 3.9 Å apart.", "This is the lowest state found from seven collinear starts. The list's distances and energies, per Ru, are from rougher runs with fewer k-points, on the structure relaxed from parallel spins. With the two compared states relaxed and with the full k-points, this state lies 65 meV per Ru below parallel spins. The list leaves out further states, from −0.1 up.", "Without a U, the gap in r²SCAN of a compound with moments on an open d shell can be several times too narrow.", "The ground state leaves out spin–orbit coupling, which is strong on Ru, and can change or remove the moments, and with them the order and any gap."]}}